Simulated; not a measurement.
{"formula": "GaV4N2S", "space_group": "P-6m2", "property": "magnetic ground state among collinear orders", "method": {"name": "r²SCAN", "program": "dft", "known_error": "On metals of V to Ni other than oxides and halides in our tests, it told rightly whether a magnet has a net moment or is an antiferromagnet in 82 of 96, made strong magnets' net moments 14% too large on average, and gave moments to 13 of 22 that have no magnetic order. Its competing phases and elements may have used any of our builds. Put on one zero, their energies agreed within 0.13 meV per atom in nine of ten, but about one magnetic run in fifty ended in another state."}, "notes": ["The moments are spins alone, and a site's is that within a sphere whose radius is about 0.4 of its atom's shortest bond.", "A label such as V1 counts that element's sites, in the structure's order.", "Plain r²SCAN's moments in the antiferromagnetic metals that we tested were about right where the measured ones are large, but 1 to 2 μB too high where those are about 2 μB or less. Plain r²SCAN also gives moments, small or large, to many metals that have no magnetic order."], "caution": "Some of these results are doubtful; see the notes after them.", "structure": {"cell": {"a": 3.084, "c": 11.55}, "sites": [["Ga", "1a", 0, 0, 0], ["V", "2g", 0, 0, 0.3516], ["V", "2h", "1/3", "2/3", 0.1796], ["N", "2i", "2/3", "1/3", 0.2641], ["S", "1d", "1/3", "2/3", 0.5]], "relaxed_in": "r²SCAN", "starting_structure": "a calculated one from the Open Quantum Materials Database"}, "values": {"magnetic_order": "antiferromagnetic", "kind_of_order_is_decided_in_this_method": false, "net_moment_μB_per_formula_unit": 0.0, "site_moments_μB": {"V1": [1.24, -1.24], "V2": [1.08, -1.08]}, "list_of_orders": [{"order": "the ground state's order (spins opposed in all of the V1–V2 pairs at 2.68 Å, none of the V1–V1 pairs at 3.43 Å, all of the V1–V2 pairs at 4.08 Å, all of the V2–V2 pairs at 4.17 Å and none of the V1–V1 pairs at 4.60 Å)", "energy_meV_per_magnetic_atom": -2.2}, {"order": "spins opposed in all of the V1–V2 pairs at 2.68 Å, none of the V1–V1 pairs at 3.43 Å, all of the V1–V2 pairs at 4.08 Å, none of the V2–V2 pairs at 4.17 Å and none of the V1–V1 pairs at 4.60 Å", "energy_meV_per_magnetic_atom": 0}, {"order": "spins opposed in all of the V1–V2 pairs at 2.68 Å, all of the V1–V1 pairs at 3.43 Å, all of the V1–V2 pairs at 4.08 Å, all of the V2–V2 pairs at 4.17 Å and all of the V1–V1 pairs at 4.60 Å", "energy_meV_per_magnetic_atom": 2.9}]}, "ground_state": {"method": "r²SCAN", "program": "dft", "energy_above_hull_meV_per_atom": 135}, "notes_on_the_results": {"notes": ["By their coarse meshes of k-points, the list's energies can be several meV off.", "The magnetic order is undecided, since the lowest states are too close to rank with confidence. One of them has a net moment of 0.6 μB per formula unit, and the values are for another. Spins are opposed in all of the V1–V2 pairs at 2.67 Å and in none of the V1–V1 pairs at 3.08 Å. The pairs that N bridges at over 140° are V–N–V at 4.08 Å (179°), all opposed.", "This is the lowest state found from 15 collinear starts. The list's distances and energies, per V, are from rougher runs with fewer k-points, on the structure relaxed from parallel spins. With the two compared states relaxed and with the full k-points, this state lies 3.4 meV per V below the state that parallel spins led to. Some spins of a parallel start turned over by themselves, so there is no relaxed parallel state to compare with. The list leaves out further states, from +3.2 up."]}}